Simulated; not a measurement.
{"formula": "LiGeNbO5", "space_group": "Pnma", "property": "phonon spectrum", "method": {"name": "harmonic phonons by finite displacements in r²SCAN", "program": "The DFT code for the forces and phonopy 4.13 for the interpolation, with our own scripts for the force constants and sums", "known_error": "In our tests of r²SCAN on insulators without moments, the highest optical frequency at Γ, without any longitudinal shift, was typically 1.3% from the measured one (91 crystals) and the entropy at 298 K 1.2% (62), with nine in ten within about 6 and 4%, but one soft polar mode was 30% too low."}, "notes": ["The force constants are from frozen waves at 8 distinct wavevectors, on a superlattice that is at least 13 Å across.", "The LO–TO splitting is from Born charges and ε∞ found by perturbation theory with r²SCAN.", "The optical frequencies at Γ are without the shift of the longitudinal modes.", "The sums over the modes are given whether or not the crystal survives to each temperature, and leave out anharmonicity and thermal expansion.", "An instability between the calculated wavevectors could be missed, as could a weak one to a uniform strain.", "The Debye temperature is that of a Debye spectrum with the same mean frequency, and can lie far from the usual one, which rests on the sound waves.", "The dispersion's lines are in the reciprocal axes of the conventional cell, and run from Γ up to the wave that doubles the primitive cell. A point with * is interpolated, which is least sure for the lowest branches, and can make a real mode imaginary. At ζ = 0 the longitudinal modes have their shift for that direction. Only the lowest and the highest modes are listed, and … stands for the rest.", "Wavevectors q are in the reciprocal axes of the conventional cell.", "The remaining notes are on the crystal's structure and ground state.", "In a wide-gap oxide of Ti, V, Nb, Ta, Mo or W, the gap in r²SCAN is typically 0 to 15% below the measured edge of absorption, by our tests."], "structure": {"cell": {"a": 7.77, "b": 6.713, "c": 7.519}, "sites": [["Li", "4a", 0, 0, 0], ["Ge", "4c", 0.1304, 0.25, 0.3671], ["Nb", "4c", 0.3381, 0.25, 0.7729], ["O", "4c", 0.1148, 0.25, 0.8369], ["O", "4c", 0.3152, 0.25, 0.4997], ["O", "4c", 0.444, 0.25, 0.0008], ["O", "8d", 0.1245, 0.0399, 0.232]], "relaxed_in": "r²SCAN", "starting_structure": "a measured one from the Crystallography Open Database"}, "values": {"has_imaginary_modes": false, "highest_frequency_cm-1": 980, "optical_frequencies_at_gamma_cm-1": [58, 72, 97, 102, 107, 113, 121, 122, 125, 125, 137, 143, 159, 162, 162, 165, 166, 183, 185, 188, 192, 197, 197, 199, 200, 208, 228, 237, 240, 240, 241, 250, 259, 260, 261, 266, 268, 270, 278, 281, 283, 291, 297, 315, 326, 331, 345, 351, 357, 365, 384, 385, 388, 389, 397, 409, 413, 416, 421, 426, 446, 447, 456, 459, 459, 459, 475, 477, 478, 480, 492, 498, 540, 687, 692, 721, 746, 746, 756, 758, 758, 759, 762, 770, 780, 796, 874, 890, 893, 921, 921, 951, 959], "highest_longitudinal_frequency_at_gamma_cm-1": 980, "frequencies_at_zone_boundary_cm-1": {"q = (1/2, 0, 0)": [55, 55, 75, 75, 90, 90, 99, 99, 108, 108, 115, 115, 139, 139, 141, 141, 149, 149, 181, 181, 186, 186, 191, 191, 195, 195, 202, 202, 216, 216, 228, 228, 245, 245, 248, 248, 257, 257, 258, 258, 285, 285, 297, 297, 306, 306, 341, 341, 348, 348, 357, 357, 359, 359, 395, 395, 400, 400, 405, 405, 419, 419, 438, 438, 442, 442, 449, 449, 473, 473, 479, 479, 489, 489, 524, 524, 719, 719, 744, 744, 757, 757, 759, 759, 767, 767, 783, 783, 874, 874, 897, 897, 945, 945, 949, 949], "q = (0, 1/2, 1/2)": [62, 62, 72, 72, 104, 104, 121, 121, 133, 133, 133, 133, 152, 152, 156, 156, 159, 159, 175, 175, 177, 177, 187, 187, 188, 188, 195, 195, 233, 233, 234, 234, 241, 241, 247, 247, 256, 256, 284, 284, 285, 285, 310, 310, 318, 318, 324, 324, 333, 333, 338, 338, 357, 357, 360, 360, 402, 402, 409, 409, 418, 418, 420, 420, 457, 457, 459, 459, 486, 486, 497, 497, 511, 511, 527, 527, 688, 688, 728, 728, 748, 748, 764, 764, 779, 779, 790, 790, 867, 867, 909, 909, 933, 933, 962, 962], "q = (0, 0, 1/2)": [64, 64, 73, 73, 73, 73, 97, 97, 102, 102, 124, 124, 125, 125, 134, 134, 163, 163, 164, 164, 171, 171, 198, 198, 198, 198, 213, 213, 227, 227, 231, 231, 240, 240, 254, 254, 254, 254, 270, 270, 285, 285, 303, 303, 310, 310, 312, 312, 327, 327, 350, 350, 366, 366, 390, 390, 393, 393, 413, 413, 418, 418, 434, 434, 437, 437, 469, 469, 475, 475, 488, 488, 506, 506, 538, 538, 688, 688, 748, 748, 757, 757, 758, 758, 763, 763, 778, 778, 846, 846, 902, 902, 926, 926, 968, 968], "q = (0, 1/2, 0)": [69, 69, 87, 87, 97, 97, 123, 123, 138, 138, 139, 139, 149, 149, 155, 155, 171, 171, 174, 174, 178, 178, 186, 186, 192, 192, 199, 199, 211, 211, 222, 222, 237, 237, 250, 250, 259, 259, 281, 281, 288, 288, 304, 304, 319, 319, 327, 327, 330, 330, 350, 350, 364, 364, 390, 390, 394, 394, 402, 402, 421, 421, 444, 444, 453, 453, 465, 465, 473, 473, 476, 476, 516, 516, 520, 520, 689, 689, 726, 726, 747, 747, 764, 764, 777, 777, 787, 787, 889, 889, 909, 909, 927, 927, 958, 958], "q = (1/2, 0, 1/2)": [70, 70, 73, 73, 89, 89, 90, 90, 97, 97, 124, 124, 129, 129, 150, 150, 156, 156, 168, 168, 179, 179, 191, 191, 192, 192, 205, 205, 223, 223, 230, 230, 237, 237, 256, 256, 266, 266, 273, 273, 284, 284, 293, 293, 312, 312, 316, 316, 340, 340, 341, 341, 365, 365, 384, 384, 395, 395, 402, 402, 414, 414, 438, 438, 444, 444, 462, 462, 482, 482, 487, 487, 512, 512, 513, 513, 718, 718, 744, 744, 757, 757, 758, 758, 775, 775, 780, 780, 856, 856, 888, 888, 940, 940, 960, 960], "q = (1/2, 1/2, 1/2)": [82, 82, 82, 82, 125, 125, 125, 125, 130, 130, 130, 130, 146, 146, 146, 146, 160, 160, 160, 160, 182, 182, 182, 182, 195, 195, 195, 195, 224, 224, 224, 224, 243, 243, 243, 243, 281, 281, 281, 281, 300, 300, 300, 300, 322, 322, 322, 322, 333, 333, 333, 333, 356, 356, 356, 356, 400, 400, 400, 400, 424, 424, 424, 424, 464, 464, 464, 464, 476, 476, 476, 476, 525, 525, 525, 525, 724, 724, 724, 724, 758, 758, 758, 758, 782, 782, 782, 782, 888, 888, 888, 888, 951, 951, 951, 951], "q = (1/2, 1/2, 0)": [90, 90, 90, 90, 118, 118, 118, 118, 132, 132, 132, 132, 149, 149, 149, 149, 162, 162, 162, 162, 188, 188, 188, 188, 201, 201, 201, 201, 216, 216, 216, 216, 238, 238, 238, 238, 267, 267, 267, 267, 308, 308, 308, 308, 320, 320, 320, 320, 329, 329, 329, 329, 380, 380, 380, 380, 405, 405, 405, 405, 433, 433, 433, 433, 448, 448, 448, 448, 469, 469, 469, 469, 524, 524, 524, 524, 724, 724, 724, 724, 758, 758, 758, 758, 779, 779, 779, 779, 895, 895, 895, 895, 949, 949, 949, 949]}, "dispersion_cm-1": {"(ζ, 0, 0)": {"ζ = 0": [0, 0, 0, 58, 72, 97, 102, 107, 113, 121, 122, 125, 125, 137, 143, 159, 161, "…", 903, 921, 946, 951, 959], "ζ = 1/4*": [30, 40, 61, 68, 72, 95, 102, 104, 111, 116, 116, 117, 121, 139, 141, "…", 900, 930, 946, 951, 957], "ζ = 1/2": [55, 55, 75, 75, 90, 90, 99, 99, 108, 108, 115, 115, 139, 139, 141, 141, 149, 149, 181, 181, 186, 186, 191, 191, 195, 195, 202, 202, 216, 216, "…", 783, 783, 874, 874, 897, 897, 945, 945, 949, 949]}, "(0, ζ, 0)": {"ζ = 0": [0, 0, 0, 58, 72, 97, 102, 107, 115, 121, 122, 125, 125, 137, 143, 159, 161, "…", 921, 921, 925, 951, 959], "ζ = 1/4*": [36, 44, 79, 84, 95, 99, 120, 120, 121, 123, 126, 132, 138, 138, 141, "…", 917, 923, 928, 954, 960], "ζ = 1/2": [69, 69, 87, 87, 97, 97, 123, 123, 138, 138, 139, 139, 149, 149, 155, 155, 171, 171, 174, 174, 178, 178, 186, 186, 192, 192, 199, 199, 211, 211, "…", 787, 787, 889, 889, 909, 909, 927, 927, 958, 958]}, "(0, 0, ζ)": {"ζ = 0": [0, 0, 0, 58, 72, 97, 102, 107, 113, 121, 122, 125, 125, 137, 143, 159, 161, "…", 911, 921, 921, 959, 980], "ζ = 1/4*": [40, 41, 60, 63, 68, 92, 96, 103, 105, 116, 119, 125, 127, 129, 134, "…", 908, 923, 924, 962, 976], "ζ = 1/2": [64, 64, 73, 73, 73, 73, 97, 97, 102, 102, 124, 124, 125, 125, 134, 134, 163, 163, 164, 164, 171, 171, 198, 198, 198, 198, 213, 213, 227, 227, "…", 778, 778, 846, 846, 902, 902, 926, 926, 968, 968]}}, "density_of_states": {"bin_width_cm-1": 50, "percent_of_modes": [0, 5, 10, 11, 10, 8, 9, 7, 8, 7, 4, 0, 0, 1, 4, 8, 0, 3, 3, 2]}, "mean_frequency_cm-1": 393, "mean_frequency_by_element_cm-1": {"Li": 293, "Ge": 303, "Nb": 264, "O": 456}, "debye_temperature_of_the_mean_frequency_K": 753, "widest_gap_cm-1": 143, "branch_groups": [{"branches": 76, "range_cm-1": [0, 544], "kinetic_energy_percent": {"O": 55, "Li": 16, "Nb": 15, "Ge": 14}}, {"branches": 12, "range_cm-1": [687, 796], "kinetic_energy_percent": {"O": 88}}, {"branches": 8, "range_cm-1": [830, 980], "kinetic_energy_percent": {"O": 93}}], "zero_point_energy_meV_per_atom": 73.0, "vibrational_free_energy_meV_per_atom": {"50 K": 73, "100 K": 71, "200 K": 63, "298 K": 47, "600 K": -36, "1000 K": -200}, "vibrational_entropy_J_per_K_mol_atoms": {"50 K": 1.1, "100 K": 4.4, "200 K": 12.0, "298 K": 18.6, "600 K": 33.1, "1000 K": 45.1}, "isochoric_heat_capacity_J_per_K_mol_atoms": {"50 K": 2.6, "100 K": 7.6, "200 K": 14.5, "298 K": 18.3, "600 K": 22.7, "1000 K": 24.1}, "isochoric_specific_heat_at_298_K_J_per_g_K": 0.58, "mean_on_site_force_constant_N_per_m": {"Li": 44, "Ge": 582, "Nb": 580, "O": 261}, "rms_displacement_along_one_axis_at_298_K_Å": {"Li": 0.167, "Ge": 0.069, "Nb": 0.066, "O": 0.097}, "rms_displacement_along_one_axis_at_0_K_Å": {"Li": 0.104, "Ge": 0.035, "Nb": 0.033, "O": 0.06}, "rms_displacement_by_axis_at_298_K_Å": {"Li": {"a": 0.198, "b": 0.164, "c": 0.134}, "Ge": {"a": 0.076, "b": 0.065, "c": 0.066}, "Nb": {"a": 0.066, "b": 0.064, "c": 0.069}, "O": {"a": 0.099, "b": 0.101, "c": 0.09}}}, "ground_state": {"method": "r²SCAN", "program": "dft", "energy_above_hull_meV_per_atom": 5, "magnetic_order": "none"}, "notes_on_the_results": {"notes": ["The zone's boundary is listed only where a wave doubles the cell. The softest mode there has 34% of its kinetic energy on O, 31% on Ge and 31% on Nb, and moves the atoms mostly along b. O moves furthest."]}, "run_times": {"this_property": ["r²SCAN single point (32 atoms, 32 k-points): 24 s on 4 vCPUs (AMD EPYC).", "r²SCAN single point, 126 runs: from 8 s (32 atoms, 32 k-points) to 36 s (64 atoms, 16 k-points) on 16 vCPUs, summing to 37 min.", "r²SCAN DFPT permittivity and Born charges with their ground state (32 atoms, 36 k-points, further k-points of its own for the field's response): 28 s on 16 vCPUs (AMD EPYC).", "phonopy, phonon spectrum and thermal properties from given force constants (32 atoms): 8 s on 4 vCPUs (AMD EPYC).", "phonopy, phonon density of states from given force constants (32 atoms): 4 s on 4 vCPUs (AMD EPYC).", "phonopy, phonon dispersion from given force constants (32 atoms): 3 s on 4 vCPUs (AMD EPYC).", "Together these used 10 vCPU-hours."]}}